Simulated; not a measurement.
{"formula": "Mo2O5", "space_group": "I-4", "property": "relaxed structure and formation energy", "method": {"name": "r²SCAN+U (U = 2.7 eV on Mo)", "program": "dft", "known_error": "On oxides and halides with a U in our tests, it missed measured formation enthalpies by 0.03 eV per atom and volumes by 1% on average. Its competing phases and elements may have used any of our builds. Put on one zero, their energies agreed within 0.13 meV per atom in nine of ten, but about one magnetic run in fifty ended in another state."}, "notes": ["A learned potential took the relaxation's first steps, and DFT finished it. No distortion of lower symmetry was looked for, except any that an order of spins or orbitals brings, so the crystal may be unstable against one.", "The hull is built from a list of measured and predicted phases of these elements, in the same method. Most of those were relaxed by a learned potential and then loosely by DFT, which in a few left the potential's cell as it was.", "The energies of the metals with a U, and of O₂, F₂ and Cl₂, each have a shift that is fitted to measured formation enthalpies.", "A label such as Mo1 counts that element's sites, in the structure's order.", "The formation energy is relative to Mo's fitted energy and O₂'s fitted energy.", "r²SCAN+U can choose the wrong magnetic order, or give one to a crystal that really has none."], "caution": "Some of these results are doubtful; see the notes after them.", "values": {"formation_energy_eV_per_atom": -1.911, "energy_above_hull_meV_per_atom": 56, "band_gap_eV": 0.0, "states_at_fermi_level_per_eV_per_atom": 0.014, "unenhanced_sommerfeld_coefficient_mJ_per_K2_per_mol_of_atoms": 0.03, "density_g_per_cm3": 4.78, "volume_Å3_per_atom": 13.51, "magnetic_order": "ferrimagnetic", "kind_of_order_is_decided_in_this_method": false, "net_moment_μB_per_formula_unit": 0.4, "dimensions_of_bonding": 3, "is_polar": false, "nearest_neighbours_Å": {"Mo–O": 1.73}, "neighbours": {"Mo1": "6 O (2 at 1.94 and 4 at 2.06 Å) [MoO₆ octahedron]", "Mo2": "4 O at 1.77 Å [MoO₄ tetrahedron, angles 107 to 114°]", "Mo3 and Mo4": "6 O at 1.73 to 2.17 Å [MoO₆ octahedron, uneven bonds, angles 75 to 104°]", "O1 and O2": "2 Mo at 1.84 to 1.94 Å (173 to 180° apart)", "O3 and O7": "2 Mo (1 at 1.73 to 1.75 and 1 at 2.06 to 2.17 Å) (170 to 176° apart)", "O4": "2 Mo at 1.77 and 2.15 Å (140° apart)", "O5 and O6": "3 Mo at 2.00 to 2.13 Å"}, "shortest_distances_of_other_pairs_Å": {"Mo–Mo": 3.23}, "lowest_mixture_of_other_formulas": [{"formula": "Mo9O26", "space_group": "P2/c", "share_of_atoms": 0.625, "formation_energy_eV_per_atom": -1.916, "structure_is_from": "the Materials Project"}, {"formula": "MoO2", "space_group": "P4_2/mnm", "share_of_atoms": 0.375, "formation_energy_eV_per_atom": -2.052, "structure_is_from": "the Materials Project"}], "energy_above_that_mixture_meV_per_atom": 56}, "structure": {"cell": {"a": 15.619, "c": 3.875}, "sites": [["Mo", "2a", 0, 0, 0], ["Mo", "2c", 0, 0.5, 0.25], ["Mo", "8g", 0.0854, 0.2273, -0.0014], ["Mo", "8g", 0.1374, 0.6818, 0.9986], ["O", "2b", 0, 0, 0.5], ["O", "8g", 0.0207, 0.7215, -0.0011], ["O", "8g", 0.0563, 0.1193, 0.0004], ["O", "8g", 0.0593, 0.4259, 0.4979], ["O", "8g", 0.108, 0.2538, 0.4994], ["O", "8g", 0.1545, 0.654, 0.5006], ["O", "8g", 0.1812, 0.7836, 1.002]], "relaxed_in": "r²SCAN+U (U = 2.7 eV on Mo)", "before_relaxation": {"source": "a calculated one from the Open Quantum Materials Database", "space_group": "I-4", "cell": {"a": 15.526, "c": 3.824}, "sites": [["Mo", "2a", 0, 0, 0], ["Mo", "2c", 0, 0.5, 0.25], ["Mo", "8g", 0.0989, 0.2223, 0.0036], ["Mo", "8g", 0.1255, 0.6808, 0.9923], ["O", "2b", 0, 0, 0.5], ["O", "8g", 0.0172, 0.7206, 0.0005], ["O", "8g", 0.0486, 0.1187, 0.0015], ["O", "8g", 0.0545, 0.4214, 0.509], ["O", "8g", 0.1099, 0.2508, 0.5041], ["O", "8g", 0.1485, 0.6608, 0.4944], ["O", "8g", 0.1758, 0.7878, 0.9944]]}}, "notes_on_the_results": {"notes": ["The states at the Fermi level are averaged over about 0.1 eV. The mesh of k-points doesn't resolve so few, so they and the Sommerfeld coefficient are only rough.", "Through its 6 O, Mo1 shares corners with 6 Mo (Mo–O–Mo 170 to 180°). Through its 4 O, Mo2 shares corners with 4 Mo (Mo–O–Mo 140°). Through their 6 O, Mo3 and Mo4 each share edges with 2 Mo, and corners with 5 Mo (Mo–O–Mo 140 to 176°).", "Another structure of this formula, one from the Materials Project in space group Pmmn, lies 6 meV per atom below the crystal. That structure has a formation energy of −1.917 eV per atom and 13.8 Å³ per atom, and is listed with 14 atoms in its primitive cell. On its own mesh of k-points, that structure's gap is 1.4 eV in r²SCAN+U (a full calculation may find another magnetic order, and a gap that differs by about 1 eV).", "The magnetic order is undecided, since the runs disagree on how the lowest states rank.", "Occupations of the d shells' natural orbitals, out of 1 for each spin, with U = 2.7 eV on Mo: Mo1, majority 0.93, 0.71 × 2, 0.35, 0.30 and minority 0.32, 0.27, 0.17 × 2, 0.12; Mo2, 0.41, 0.40, 0.39, 0.38 × 2 in both spins; Mo3, majority 0.93, 0.39, 0.34 × 2, 0.33 and minority 0.37, 0.34, 0.33 × 2, 0.27; Mo4, majority 0.94, 0.39, 0.36, 0.35, 0.34 and minority 0.37, 0.33, 0.32, 0.31, 0.25.", "The electrons with a U may settle in several states, and this is the lowest that a search found in this cell.", "A U works against bonds between atoms of Mo or W, and favours moments in their place. In our tests the U stretched the Mo–Mo pairs of four halides 0.6 to 0.7 Å beyond their measured lengths, which r²SCAN alone missed by 0.2 to 0.3. It stretched two other crystals' by 0.2, and left several as they were. In this crystal, atoms of Mo or W have moments, and their polyhedra share edges or faces. Not all such neighbours really bond. But if these do, their moments, their couplings and the gap may be false, and a form with shorter bonds may be more stable. An oxide may also seem much more stable than it is: of 36 with such moments, the U lowered the energy above the hull in 28, and by over 100 meV per atom in 11.", "The crystal comes out as a metal with its U, which suits insulators: a U favours moments, and an order of charges or orbitals that would open a gap can be missed."]}, "run_times": {"relaxation_and_ground_state": ["The learned potential PET-MAD, first guess at the structure, which DFT may not use (35 atoms): 20 s on 4 vCPUs (AMD EPYC).", "r²SCAN+U single point, 17 runs (35 atoms, spin-polarised): from 24 s (12 k-points, light settings) to 8.4 min (24 k-points) on 4 vCPUs, summing to 34 min.", "r²SCAN+U single point, 11 runs (spin-polarised): from 11 s (35 atoms, 12 k-points, light settings) to 7.7 min (70 atoms, 112 k-points) on 16 vCPUs, summing to 27 min.", "r²SCAN+U single point, 5 runs (spin-polarised): from 4 s to 9 s (both of those: 70 atoms, 20 k-points, light settings) on one H100 GPU, summing to 31 s.", "r²SCAN+U search for the lowest filling of the orbitals, 2 runs (35 atoms, 5 k-points, spin-polarised, light settings): 36 s to 9.8 min each on 4 vCPUs.", "r²SCAN+U relaxation, 3 runs (spin-polarised): from 9 s (35 atoms, 80 k-points, 11 steps) to 33 s (70 atoms, 40 k-points, 16 steps) on one H100 GPU, summing to 58 s.", "r²SCAN+U relaxation, 5 runs (spin-polarised): from 3.1 min (35 atoms, 80 k-points, 12 steps) to 12 min (70 atoms, 40 k-points, 14 steps) on 16 vCPUs (AMD EPYC), summing to 34 min.", "r²SCAN+U single point, 3 runs (35 atoms, 40 k-points, light settings): from 29 s to 88 s (spin-polarised) on 4 vCPUs, summing to 3.2 min.", "r²SCAN+U single point, 4 runs (spin-polarised, light settings): from 47 s (35 atoms, 40 k-points) to 15 min (70 atoms, 20 k-points) on 16 vCPUs, summing to 22 min.", "r²SCAN+U single point (70 atoms, 20 k-points, spin-polarised, light settings): 10 min on 32 vCPUs (AMD EPYC).", "r²SCAN+U single point (140 atoms, 24 k-points, spin-polarised, light settings): 4.8 min on one H100 GPU.", "r²SCAN+U single point, with its SCF unconverged (35 atoms, 40 k-points, spin-polarised, light settings): 7.2 min on 4 vCPUs (AMD EPYC).", "r²SCAN+U single point, with its SCF unconverged (70 atoms, 20 k-points, spin-polarised, light settings): 6.2 min on 16 vCPUs (AMD EPYC).", "r²SCAN+U single point with band energies, 2 runs (35 atoms, 324 k-points, spin-polarised): 74 s (bands at 15 k-points) and 4.1 min (bands at 114 k-points) on 16 vCPUs (AMD EPYC).", "r²SCAN+U single point with band energies (35 atoms, 324 k-points, bands at 22 k-points, spin-polarised): 6 s on one H100 GPU.", "Together these used 34 vCPU-hours and 6.4 min of an H100."]}}